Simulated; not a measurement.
{"material": "I4/mcm Pt₃Ge(112) on P4/mmm TaRu(101)", "family": "joints between two conductors", "design": {"substrate": "TaRu", "film": "Pt3Ge", "fit": 1}, "method": "One abrupt interface between two stoichiometric slabs in vacuum, at 0 K, with the film strained to the substrate. Indices are on the axes of each space group's standard setting. Each crystal was relaxed beforehand in r²SCAN+rVV10 in VASP. The learned potential PET-MAD ranked its faces and endings, and with D3 chose the arrangement, and but for magnetic metals and some other magnets set the film's thinning and inner displacements and each slab's far face, which DFT holds as they are. r²SCAN+rVV10 in our DFT code (PAW, 480 eV, dipole correction) relaxed up to 6 Å on each side of the interface, and the same atoms of each slab alone, for up to three pairs of endings. The values are those of the pair with the highest work of separation less the cost of its two cuts, which is the potential's less what the bare slabs gain in DFT.", "check_against_measurements": {"summary": "The works were compared with published values for 30 pairs. The 6 pairs of solid elements, whose values rest on estimated surface energies, were 0.27 J/m² off (root mean square), but the 24 of a metal on a carbide, nitride or boride, mostly measured as liquid drops and then raised by 28% (the median by which the solid metals' calculated surface energies exceed their liquids' measured surface tensions), were 1.3 J/m² too high on average, and their differences hardly beat predicting none (1.15 against 1.26 J/m²). The work functions of 41 faces, nearly all of elements, were 0.31 eV off, and 0.11 eV too low on average. Works between other compounds, and the distance, are unchecked. About a fifth of the library was added after this comparison: most of its magnets, ordered alloys and semimetals, every crystal of over 24 atoms, and those with Pr, Nd or a noble gas.", "properties": {"work of separation": {"bar": "missed, with an error in a change of 1.18 J/m², against a bar of 0.45 and 1.44 for predicting no change", "least_change_taken_as_resolved": "1.45 J/m²"}, "contact potential": {"bar": "missed, with an error in a change of 0.41 eV, against a bar of 0.30 and 0.82 for predicting no change", "least_change_taken_as_resolved": "0.45 eV"}}}, "warnings": ["Nothing tests how far the two crystals would react in time, or whether this interface could be grown. Other faces, endings or oxygen contents can give very different values."], "caution": "Some of these results are doubtful; see the notes after them.", "substrate": {"formula": "TaRu", "space_group": "P4/mmm", "lattice_lengths_A": [3.042, 3.042, 3.378], "face": "(101)", "cells_in_the_ending": 1, "outer_planes_before_relaxing": "TaRu, TaRu at 2.3 Å", "on_the_relaxed_bare_face": "each element's outermost atom lies at a depth of 0.0 Å for Ta and 0.2 Å for Ru", "bare_work_function_eV": 4.66}, "film": {"formula": "Pt3Ge", "space_group": "I4/mcm", "lattice_lengths_A": [5.519, 5.519, 7.98], "face": "(112)", "cells_in_the_ending": 1, "outer_planes_before_relaxing": "Ge, Pt at 0.3 Å, Pt₄ at 1.4 Å, Pt at 2.5 Å (the cut goes through a plane of Ge₂, and leaves it partly filled, with Ge)", "on_the_relaxed_bare_face": "each element's outermost atom lies at a depth of 0.0 Å for Ge and 0.6 Å for Pt", "note": "The lattice lengths are the unstrained crystal's, and the bare levels the strained film's.", "bare_work_function_eV": 5.16}, "fit": "1 cell of Pt₃Ge(112) on 3 of TaRu(101), with [11-1] along [1-1-1], in 41.5 Å² and 76 atoms; the film is strained by +0.2% and −4.9% in the plane and +4.7% along its normal", "values": {"work_of_separation_J_per_m2": 4.58, "shortest_distance_across_A": 2.59, "contact_potential_eV": 0.49}, "standard_errors": {}, "definitions": {"work_of_separation_J_per_m2": "The energy to part the interface into two relaxed slabs, with the film still strained.", "shortest_distance_across_A": "The shortest distance between an atom of the substrate and one of the film.", "contact_potential_eV": "The film's work function less the substrate's, on the bare faces that join."}, "search": ["the learned potential PET-MAD, with D3's dispersion, relaxed 48 placings of 3 pairs of endings, and has a work of separation of 4.94 J/m² for this one", "TaRu ends, before relaxing and in one cell of its face, in TaRu, TaRu at 2.3 Å", "Pt₃Ge ends, before relaxing and in one cell of its face, in Ge, Pt at 0.3 Å, Pt₄ at 1.4 Å, Pt at 2.5 Å (the cut goes through a plane of Ge₂, and leaves it partly filled, with Ge)"], "other_endings": ["in the same DFT with Pt₃Ge ending in Pt₂, Pt at 1.1 Å, Ge₂ at 1.4 Å, Pt at 1.7 Å (the cut goes through a plane of Pt₄, and leaves it partly filled, with Pt₂), which ranks 0.33 J/m² behind: contact potential +0.61 eV and work of separation 4.33 J/m², with a bare work function of 5.28 eV for Pt₃Ge and Pt–Ta nearest across (its joined cell's furthest atom, of Pt, moved 1.58 Å; less sure, for a rearranged joined cell, a rearranged bare slab and a slab that may have changed form)", "in the same DFT with Pt₃Ge ending in Ge₂, Pt at 0.3 Å, Pt₄ at 1.4 Å, Pt at 2.5 Å, which ranks 0.87 J/m² behind: contact potential +0.22 eV and work of separation 3.85 J/m², with a bare work function of 4.89 eV for Pt₃Ge and Ge–Ru nearest across (its joined cell's furthest atom, of Pt, moved 1.35 Å; less sure, for a rearranged joined cell and a slab that may have changed form)"], "bonding": "shortest distance across 2.59 Å (Pt–Ta, the film's atom first); contacts within 1.17 times their covalent radii and 0.7 Å of both atoms' shortest: Pt–Ta 19.3 per nm² at 2.59–2.87 Å, Pt–Ru 14.5 per nm² at 2.65–3.17 Å, Ge–Ru 4.8 per nm² at 2.73–2.90 Å, Ge–Ta 4.8 per nm² at 2.85–3.38 Å", "structure": {"cell_A": [[3.042, 4.546, 0.0], [-6.084, 4.546, 0.0], [0.0, 0.0, 40.32]], "symbols": "Ta Ru Ta Ru Ta Ru Ta Ru Ta Ru Ta Ru Ta Ru Ta Ru Ta Ru Ta Ru Ta Ru Ta Ru Ta Ru Ta Ru Ta Ru Ta Ru Ta Ru Ta Ru Ge Pt Pt Pt Pt Pt Pt Ge Ge Pt Pt Pt Pt Pt Pt Ge Ge Pt Pt Pt Pt Pt Pt Ge Ge Pt Pt Pt Pt Pt Pt Ge Ge Pt Pt Pt Pt Pt Pt Ge", "substrate_atoms": 36, "positions_from_the_learned_potential_A": [[-3.04, 7.58, 6.54], [-1.52, 5.32, 6.75], [-3.04, 5.31, 8.79], [-1.52, 7.59, 8.8], [-3.04, 7.53, 11.07], [-1.52, 5.26, 11.07], [-3.05, 5.2, 13.3], [-1.52, 7.47, 13.31], [-3.05, 7.45, 15.56], [-1.53, 5.16, 15.56], [-3.08, 5.15, 18.05], [-1.52, 7.4, 17.53], [0.0, 3.04, 6.54], [-4.56, 5.32, 6.75], [0.0, 0.76, 8.79], [1.52, 3.04, 8.8], [0.0, 2.99, 11.07], [-4.56, 5.26, 11.07], [0.01, 0.66, 13.31], [1.52, 2.94, 13.31], [0.01, 2.89, 15.57], [-4.55, 5.18, 15.59], [0.01, 0.6, 18.04], [1.53, 2.87, 17.65], [-3.04, 3.04, 6.54], [1.52, 5.32, 6.75], [0.0, 5.31, 8.79], [-1.52, 3.04, 8.8], [-3.04, 2.99, 11.07], [1.52, 5.26, 11.07], [0.0, 5.2, 13.31], [-1.52, 2.92, 13.31], [-3.03, 2.91, 15.54], [1.53, 5.18, 15.59], [-0.02, 5.19, 17.88], [-1.5, 2.92, 17.63], [1.04, 4.12, 33.78], [-3.53, 4.22, 33.01], [-1.01, 4.17, 32.47], [-4.38, 6.68, 32.44], [-2.33, 1.76, 32.55], [3.02, 4.55, 32.41], [-1.77, 6.74, 31.56], [-3.62, 4.19, 30.67], [-0.42, 2.09, 31.04], [0.96, 4.13, 30.62], [-5.72, 4.67, 29.49], [-2.56, 2.17, 29.55], [-3.66, 6.57, 29.55], [-1.5, 4.77, 29.57], [-0.09, 2.6, 28.32], [1.18, 4.64, 28.2], [-1.86, 6.61, 27.89], [-3.62, 4.13, 27.8], [-1.13, 4.57, 26.6], [-4.08, 6.73, 26.57], [-2.19, 2.0, 26.56], [0.03, 0.21, 26.61], [-1.58, 7.17, 25.38], [-3.39, 4.78, 25.25], [-0.33, 2.11, 24.98], [0.99, 4.13, 24.87], [-5.53, 4.67, 23.76], [-2.54, 2.12, 23.62], [-3.52, 6.67, 23.34], [-1.49, 4.69, 23.74], [0.03, 2.71, 22.47], [1.52, 4.72, 22.46], [-1.51, 6.43, 21.97], [-3.59, 4.18, 22.01], [-1.59, 4.63, 20.15], [-4.3, 6.07, 20.18], [-0.03, 6.84, 19.93], [1.23, 4.32, 20.07], [-2.37, 8.1, 20.05], [-0.61, 2.28, 20.19]], "relaxed_positions_A": [[-3.04, 7.58, 6.54], [-1.52, 5.32, 6.75], [-3.04, 5.31, 8.79], [-1.52, 7.59, 8.8], [-3.04, 7.53, 11.07], [-1.52, 5.26, 11.07], [-3.05, 4.78, 13.28], [-1.53, 7.03, 13.47], [-3.05, 7.0, 15.62], [-1.53, 4.72, 15.58], [-3.06, 4.69, 18.11], [-1.55, 6.84, 17.61], [0.0, 3.04, 6.54], [-4.56, 5.32, 6.75], [0.0, 0.76, 8.79], [1.52, 3.04, 8.8], [0.0, 2.99, 11.07], [-4.56, 5.26, 11.07], [0.0, 0.24, 13.28], [1.52, 2.5, 13.44], [0.0, 2.49, 15.58], [-4.57, 4.76, 15.64], [-0.0, 0.21, 17.91], [1.5, 2.45, 17.72], [-3.04, 3.04, 6.54], [1.52, 5.32, 6.75], [0.0, 5.31, 8.79], [-1.52, 3.04, 8.8], [-3.04, 2.99, 11.07], [1.52, 5.26, 11.07], [-0.01, 4.79, 13.28], [-1.53, 2.47, 13.46], [-3.06, 2.49, 15.61], [1.51, 4.75, 15.63], [-0.03, 4.77, 17.97], [-1.5, 2.55, 17.66], [1.17, 3.99, 33.8], [-3.39, 4.09, 33.03], [-0.87, 4.04, 32.49], [-4.25, 6.55, 32.46], [-2.2, 1.63, 32.57], [3.15, 4.42, 32.42], [-1.64, 6.61, 31.58], [-3.49, 4.06, 30.68], [-0.29, 1.96, 31.06], [1.1, 4.01, 30.64], [-5.58, 4.54, 29.51], [-2.43, 2.04, 29.57], [-3.52, 6.44, 29.57], [-1.37, 4.64, 29.58], [0.05, 2.47, 28.34], [1.32, 4.51, 28.22], [-1.72, 6.48, 27.91], [-3.49, 4.0, 27.81], [-0.99, 4.44, 26.62], [-3.94, 6.6, 26.59], [-2.05, 1.87, 26.58], [0.16, 0.08, 26.63], [-1.44, 7.04, 25.4], [-3.19, 4.58, 25.28], [-0.18, 1.99, 24.98], [1.1, 4.03, 24.88], [-5.51, 4.49, 23.77], [-2.35, 2.06, 23.7], [-3.54, 6.48, 23.59], [-1.33, 4.69, 23.67], [0.14, 2.69, 22.41], [1.61, 4.75, 22.42], [-1.78, 6.35, 21.86], [-3.51, 3.89, 22.11], [-1.43, 4.34, 20.28], [-3.85, 5.97, 20.3], [0.23, 6.5, 20.05], [1.53, 4.1, 20.07], [-1.94, 8.08, 19.91], [-0.22, 2.1, 20.03]], "largest_force_eV_per_A": 0.075}, "notes_on_the_results": {"warnings": ["The joined cell has rearranged, moving an atom of Pt in Pt₃Ge by 2.0 Å, and another search could end elsewhere.", "In the joined cell, through much of the slab of Pt₃Ge, some distances between neighbours have changed by about 0.3 Å beyond any strain, so it may no longer have the structure that is named."]}, "run_times": ["structure search with the learned potential PET-MAD and D3 (76 atoms): 361 s on 16 vCPUs (Intel Xeon).", "r²SCAN+rVV10 relaxation of a slab in our DFT code, 7 runs (36 to 76 atoms): 87 to 804 s each on 16 vCPUs (Intel Xeon).", "r²SCAN+rVV10 single point of a slab in our DFT code, 7 runs (36 to 76 atoms): 75 to 275 s each on 16 vCPUs (Intel Xeon)."]}